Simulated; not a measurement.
{"formula": "MnMo2Se4S2", "space_group": "Cc", "property": "magnetic ground state among collinear orders", "method": {"name": "r²SCAN+rVV10", "program": "dft", "known_error": "On insulators without a U in our tests, it told rightly whether a magnet has a net moment or is an antiferromagnet in 124 of 135, missed measured ordered moments by 0.4 μB on average, and gave an order to 9 of 22 that really have none. Its competing phases and elements may have used any of our builds. Put on one zero, their energies agreed within 0.13 meV per atom in nine of ten, but about one magnetic run in fifty ended in another state."}, "notes": ["The moments are spins alone, and a site's is that within a sphere whose radius is about 0.4 of its atom's shortest bond.", "A label such as S1 counts that element's sites, in the structure's order.", "Without a U, the gap in r²SCAN+rVV10 of a compound with moments on an open d shell can be several times too narrow."], "caution": "Some of these results are doubtful; see the notes after them.", "structure": {"cell": {"a": 37.712, "b": 3.29, "c": 5.715, "beta": 92.87}, "sites": [["Mn", "4a", 0, 0.2396, 0], ["Mo", "4a", 0.1623, 0.2501, 0.3881], ["Mo", "4a", 0.3363, 0.2499, 0.7791], ["Se", "4a", 0.1182, 0.2499, 0.7066], ["Se", "4a", 0.2064, 0.2499, 0.7358], ["Se", "4a", 0.2922, 0.25, 0.4314], ["Se", "4a", 0.3804, 0.2501, 0.4606], ["S", "4a", 0.0366, 0.2559, 0.3462], ["S", "4a", 0.4633, 0.2438, 0.822]], "relaxed_in": "r²SCAN+rVV10", "starting_structure": "a calculated one from the Alexandria database"}, "values": {"magnetic_order": "antiferromagnetic", "kind_of_order_is_decided_in_this_method": false, "net_moment_μB_per_formula_unit": 0.0, "site_moments_μB": {"Mn": [2.92, -2.92], "S1": [0.05, -0.05], "S2": [0.06, -0.06]}}, "ground_state": {"method": "r²SCAN+rVV10", "program": "dft", "energy_above_hull_meV_per_atom": 96}, "notes_on_the_results": {"notes": ["By their coarse meshes of k-points, the list's energies can be several meV off.", "The crystal's relaxation began in space group P3m1 with 9 atoms in the primitive cell, and didn't keep that symmetry.", "The magnetic order is undecided, since the states that were compared may fill their orbitals differently. The values are for the one that ends lowest. Spins are opposed in all of the Mn–Mn pairs at 3.26 Å and in all at 3.29 Å. The spins form (110) layers 1.7 Å apart, two up and two down.", "This is the lowest state found from 19 collinear starts. The list's distances and energies, per Mn, are from rougher runs with fewer k-points, on one structure from earlier in the search, far from the final one. With the two compared states relaxed and with the full k-points, this state lies 235 meV per Mn below parallel spins. In the list, the states at −223, 0 and +0.2 are metals.", "The starting structure's symmetry leaves electrons in a partly filled degenerate level, which this order's lower symmetry splits. Parallel spins weren't found with it split alike, so the difference between the two isn't a coupling of spins alone."]}}